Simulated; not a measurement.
{"formula": "Ca3Al2Si3", "space_group": "Cmcm", "property": "band gap", "method": {"name": "HSE06, without phonons or spin–orbit coupling", "program": "dft", "known_error": "In our tests HSE06 closed several narrow gaps, of up to 0.3 eV, and an optical one of 0.75 eV. A zero can also be false where the real crystal has a lower symmetry."}, "values": {"band_gap_eV": 0.0}, "structure": {"cell": {"a": 4.309, "b": 11.316, "c": 14.916}, "sites": [["Ca", "4c", 0, 0.0466, 0.25], ["Ca", "8f", 0, 0.3466, 0.105], ["Al", "8f", 0, 0.3655, 0.6184], ["Si", "4c", 0, 0.7688, 0.25], ["Si", "8f", 0, 0.0828, 0.0466]], "relaxed_in": "r²SCAN", "starting_structure": "a calculated one from the Alexandria database"}, "ground_state": {"method": "r²SCAN", "program": "dft", "energy_above_hull_meV_per_atom": 88, "band_gap_eV": 0.0, "magnetic_order": "none"}, "run_times": {"this_property": ["HSE06 single point with band energies (16 atoms, 54 k-points, bands at 10 k-points): 39 s on 32 vCPUs (Intel Xeon)."]}}